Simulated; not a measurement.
{"film": "amorphous In–Ga–Zn oxide (In:Ga:Zn = 4:1:1)", "defect": "none", "method": "Plane-wave PAW DFT in VASP 6.6.1, with the potentials In_d, Ga_d_GW, Zn, O and H, at 450 eV, in a periodic amorphous cell of about 72 metal atoms, made self-consistent at the one k-point (¼, ¼, ¼). Each run begins with a rough one in PBEsol, which in a charged cell gives a BRMIX warning, as it starts from neutral atoms. Every run is a single point at a structure that r²SCAN relaxed in our DFT code, in a cell that a learned potential had quenched. The O K edge is the absorption of X-rays by one O's 1s electron, in the dipole approximation, as the mean of three polarisations. The cell is made self-consistent, without spin, with a whole 1s electron or half of one taken from that O and from the cell, in the meta-GGA r²SCAN or LAK. With that density held, the empty levels are found at four special k-points. A line's energy is its level, plus the cost in total energy of the whole hole in the same functional, plus one constant for each method, which puts crystalline ZnO's highest peak at 537.6 eV, the median of seven published spectra, which span 1.1 eV. Lines are Gaussians, 1 eV wide at half height, and there are no vibrations or excitations of a second electron. Everything is for 528 to 548 eV. The edge is where the cross-section first reaches 0.25 Mb, the mean energy is weighted by it, and a peak is a maximum that stands out by 3% of the highest. An initial-state shift is the depth of r²SCAN's 1s level with no hole, less the mean in the perfect cell. The O were drawn at random. In, Ga and Zn count as bonded to O within 2.65, 2.35 and 2.5 Å, and to H within 2.45, 2.2 and 2.25, and H to O within 1.3.", "film's_making": "The film is modelled by 7 cubic, periodic and stoichiometric cells of 174 atoms, with no surface and no hydrogen of their own. A learned potential cooled each from a melt, at 10 K/ps from 1,900 to 700 K, at no pressure. 1 more of this film's cells was dropped for beginning to crystallise. r²SCAN relaxed the cells to zero pressure, though a cube keeps a shear stress of about 1 GPa, and aged them: it put a vacancy (neutral, and +2) or a proton at each O, or a hydride beside each metal atom, relaxed, undid that and relaxed again, and kept any form that was over 0.04 eV lower with no O–O or metal–metal bond. A wider search can still find lower ones. A sputtered or ALD film isn't made so, and its structure may differ.", "known_errors": "At three sites in r²SCAN with a whole hole, a 3×3×3 mesh in place of the four k-points changed the cross-section by 1% on average, and moved the edge and peaks by at most 0.1 eV, though a faint peak can come or go. No larger cell was tried, and no second code has repeated a spectrum.", "lab_check": "Six measured peaks of crystalline β-Ga₂O₃, In₂O₃ and Mg(OH)₂ were compared with our nearest ones. On the scale that we had fixed beforehand, from the highest peaks of ZnO and MgO, r²SCAN's with a whole hole were 1.0 eV off on average, or 30% of the peaks' spacing, which misses our bar of 15%. That matched different peaks of MgO, so after seeing the spectra we set the scale here on ZnO alone. On it the miss is 0.5 eV (15%) with a whole hole in either functional, which is no fresh test. Half a hole does as well on the oxides, but gives no separate first peak in the hydroxide. The heights weren't checked, and we found no measured spectrum of a film like these or of a defect.", "series": "O K edges: perfect cells of amorphous In–Ga–Zn oxide (In:Ga:Zn = 4:1:1)", "cell": {"name": "cell 7", "atoms": "In48 Ga12 Zn12 O102", "side_Å": 13.24, "film's_density_g/cm³": 6.37}, "atoms": [{"O": "atom 170", "neighbours_(and_how_many_O_each_metal_has)": "In at 2.09 Å (4 O), In at 2.17 Å (6 O), In at 2.19 Å (5 O), In at 2.27 Å (6 O)", "initial-state_shift_in_r²SCAN_eV": 0.46, "cross-section_in_Mb_at_every_0.5_eV_from_528_eV": {"r²SCAN, whole hole": "0.00 0.00 0.00 0.00 0.00 0.01 0.04 0.15 0.40 0.71 0.96 1.02 0.91 0.79 0.66 0.57 0.63 0.74 0.75 0.71 0.72 0.74 0.73 0.73 0.71 0.63 0.55 0.46 0.35 0.30 0.30 0.30 0.26 0.24 0.23 0.23 0.23 0.25 0.27 0.31 0.34"}, "peaks_in_eV_(and_Mb)": {"r²SCAN, whole hole": "533.4 (1.03), 536.7 (0.76), 538.7 (0.74)", "r²SCAN, half a hole": "534.0 (1.00), 536.4 (0.85), 539.6 (0.95)", "LAK, whole hole": "533.3 (0.97), 536.6 (0.72), 539.7 (0.70)"}, "edge_eV": {"r²SCAN, whole hole": 531.73, "r²SCAN, half a hole": 531.5, "LAK, whole hole": 531.68}, "mean_energy_eV": {"r²SCAN, whole hole": 538.09, "r²SCAN, half a hole": 538.28, "LAK, whole hole": 538.07}}, {"O": "atom 137", "neighbours_(and_how_many_O_each_metal_has)": "In at 2.07 Å (6 O), In at 2.16 Å (6 O), In at 2.23 Å (6 O), In at 2.41 Å (6 O)", "initial-state_shift_in_r²SCAN_eV": -0.79, "cross-section_in_Mb_at_every_0.5_eV_from_528_eV": {"r²SCAN, whole hole": "0.00 0.00 0.00 0.01 0.03 0.08 0.15 0.30 0.58 0.83 0.92 0.83 0.60 0.48 0.50 0.51 0.47 0.52 0.68 0.82 0.83 0.78 0.81 0.86 0.79 0.65 0.55 0.49 0.47 0.44 0.39 0.33 0.30 0.29 0.27 0.27 0.29 0.30 0.29 0.30 0.32"}, "peaks_in_eV_(and_Mb)": {"r²SCAN, whole hole": "533.0 (0.92), 535.3 (0.52), 537.8 (0.84), 539.5 (0.86)", "r²SCAN, half a hole": "533.0 (0.97), 539.8 (1.07)", "LAK, whole hole": "533.0 (0.86), 539.5 (0.85)"}, "edge_eV": {"r²SCAN, whole hole": 531.39, "r²SCAN, half a hole": 531.17, "LAK, whole hole": 531.34}, "mean_energy_eV": {"r²SCAN, whole hole": 538.34, "r²SCAN, half a hole": 538.5, "LAK, whole hole": 538.35}}, {"O": "atom 133", "neighbours_(and_how_many_O_each_metal_has)": "Ga at 1.85 Å (4 O), In at 2.10 Å (4 O), In at 2.49 Å (6 O)", "initial-state_shift_in_r²SCAN_eV": 0.17, "cross-section_in_Mb_at_every_0.5_eV_from_528_eV": {"r²SCAN, whole hole": "0.00 0.00 0.00 0.00 0.01 0.03 0.10 0.24 0.50 0.83 1.09 1.11 1.06 0.96 0.74 0.58 0.59 0.62 0.60 0.59 0.61 0.55 0.47 0.43 0.45 0.48 0.46 0.41 0.37 0.33 0.32 0.34 0.35 0.33 0.32 0.34 0.37 0.38 0.38 0.39 0.40"}, "peaks_in_eV_(and_Mb)": {"r²SCAN, whole hole": "533.2 (1.13), 536.4 (0.62), 540.6 (0.48), 543.8 (0.36)", "r²SCAN, half a hole": "534.1 (1.17), 540.3 (0.62)", "LAK, whole hole": "533.2 (1.12), 540.6 (0.47), 543.9 (0.35)"}, "edge_eV": {"r²SCAN, whole hole": 531.52, "r²SCAN, half a hole": 531.46, "LAK, whole hole": 531.47}, "mean_energy_eV": {"r²SCAN, whole hole": 538.13, "r²SCAN, half a hole": 538.26, "LAK, whole hole": 538.1}}, {"O": "atom 168", "neighbours_(and_how_many_O_each_metal_has)": "Ga at 1.88 Å (4 O), In at 2.20 Å (5 O), In at 2.22 Å (6 O), In at 2.32 Å (6 O)", "initial-state_shift_in_r²SCAN_eV": 0.33, "cross-section_in_Mb_at_every_0.5_eV_from_528_eV": {"r²SCAN, whole hole": "0.00 0.00 0.00 0.00 0.00 0.00 0.02 0.06 0.14 0.28 0.57 1.03 1.27 1.14 0.90 0.81 0.90 0.85 0.76 0.79 0.77 0.66 0.58 0.56 0.63 0.69 0.63 0.49 0.39 0.34 0.31 0.29 0.28 0.29 0.30 0.28 0.25 0.24 0.24 0.24 0.25"}, "peaks_in_eV_(and_Mb)": {"r²SCAN, whole hole": "534.0 (1.27), 536.1 (0.90), 540.5 (0.69)", "r²SCAN, half a hole": "534.1 (1.15), 537.2 (1.09), 540.4 (0.94)", "LAK, whole hole": "534.0 (1.22), 536.0 (0.87), 540.5 (0.66)"}, "edge_eV": {"r²SCAN, whole hole": 532.41, "r²SCAN, half a hole": 532.42, "LAK, whole hole": 532.39}, "mean_energy_eV": {"r²SCAN, whole hole": 538.21, "r²SCAN, half a hole": 538.51, "LAK, whole hole": 538.21}}, {"O": "atom 124", "neighbours_(and_how_many_O_each_metal_has)": "In at 2.06 Å (5 O), Zn at 2.13 Å (5 O), In at 2.15 Å (6 O), In at 2.29 Å (7 O)", "initial-state_shift_in_r²SCAN_eV": -0.26, "cross-section_in_Mb_at_every_0.5_eV_from_528_eV": {"r²SCAN, whole hole": "0.00 0.00 0.00 0.00 0.02 0.06 0.13 0.27 0.48 0.66 0.83 1.03 1.04 0.82 0.59 0.46 0.47 0.56 0.62 0.65 0.75 0.82 0.79 0.72 0.61 0.53 0.46 0.41 0.39 0.39 0.37 0.37 0.36 0.34 0.29 0.28 0.33 0.39 0.44 0.50 0.54"}, "peaks_in_eV_(and_Mb)": {"r²SCAN, whole hole": "533.7 (1.07), 538.5 (0.82)", "r²SCAN, half a hole": "533.7 (1.19), 538.7 (0.98)", "LAK, whole hole": "533.7 (1.06), 538.4 (0.76)"}, "edge_eV": {"r²SCAN, whole hole": 531.45, "r²SCAN, half a hole": 531.39, "LAK, whole hole": 531.35}, "mean_energy_eV": {"r²SCAN, whole hole": 538.53, "r²SCAN, half a hole": 538.66, "LAK, whole hole": 538.51}}, {"O": "atom 153", "neighbours_(and_how_many_O_each_metal_has)": "Ga at 1.86 Å (4 O), Zn at 1.96 Å (4 O), In at 2.07 Å (5 O)", "initial-state_shift_in_r²SCAN_eV": 0.17, "cross-section_in_Mb_at_every_0.5_eV_from_528_eV": {"r²SCAN, whole hole": "0.00 0.00 0.00 0.00 0.00 0.01 0.05 0.12 0.26 0.49 0.66 0.74 0.79 0.84 0.83 0.80 0.86 0.88 0.87 0.87 0.84 0.75 0.65 0.58 0.52 0.47 0.42 0.42 0.36 0.32 0.35 0.39 0.44 0.47 0.46 0.41 0.35 0.32 0.33 0.36 0.38"}, "peaks_in_eV_(and_Mb)": {"r²SCAN, whole hole": "534.6 (0.85), 536.4 (0.88), 544.6 (0.47)", "r²SCAN, half a hole": "537.6 (1.14), 544.5 (0.58)", "LAK, whole hole": "534.5 (0.83), 536.2 (0.87), 544.5 (0.46)"}, "edge_eV": {"r²SCAN, whole hole": 531.97, "r²SCAN, half a hole": 531.81, "LAK, whole hole": 531.9}, "mean_energy_eV": {"r²SCAN, whole hole": 538.68, "r²SCAN, half a hole": 538.96, "LAK, whole hole": 538.65}}, {"O": "atom 147", "neighbours_(and_how_many_O_each_metal_has)": "Ga at 1.88 Å (4 O), Zn at 1.93 Å (4 O), Zn at 2.00 Å (4 O), In at 2.39 Å (6 O)", "initial-state_shift_in_r²SCAN_eV": -0.07, "cross-section_in_Mb_at_every_0.5_eV_from_528_eV": {"r²SCAN, whole hole": "0.00 0.00 0.00 0.00 0.00 0.01 0.03 0.07 0.14 0.26 0.44 0.68 0.92 1.07 1.02 0.83 0.79 0.92 0.99 0.97 0.95 0.86 0.71 0.60 0.61 0.59 0.51 0.47 0.42 0.37 0.33 0.31 0.31 0.36 0.38 0.35 0.32 0.30 0.28 0.26 0.25"}, "peaks_in_eV_(and_Mb)": {"r²SCAN, whole hole": "534.6 (1.08), 537.0 (0.99), 544.9 (0.38)", "r²SCAN, half a hole": "534.7 (1.09), 538.0 (1.19), 544.8 (0.45)", "LAK, whole hole": "534.5 (1.03), 536.7 (0.95), 540.2 (0.61), 544.9 (0.37)"}, "edge_eV": {"r²SCAN, whole hole": 532.46, "r²SCAN, half a hole": 532.43, "LAK, whole hole": 532.37}, "mean_energy_eV": {"r²SCAN, whole hole": 538.56, "r²SCAN, half a hole": 538.92, "LAK, whole hole": 538.51}}, {"O": "atom 119", "neighbours_(and_how_many_O_each_metal_has)": "In at 2.23 Å (6 O), In at 2.23 Å (6 O), In at 2.23 Å (6 O)", "initial-state_shift_in_r²SCAN_eV": -0.5, "cross-section_in_Mb_at_every_0.5_eV_from_528_eV": {"r²SCAN, whole hole": "0.00 0.00 0.00 0.01 0.04 0.13 0.29 0.55 0.83 0.97 0.97 0.79 0.62 0.65 0.74 0.81 0.76 0.64 0.52 0.48 0.49 0.54 0.63 0.67 0.59 0.46 0.40 0.37 0.34 0.29 0.25 0.23 0.23 0.24 0.25 0.25 0.28 0.31 0.34 0.36 0.37"}, "peaks_in_eV_(and_Mb)": {"r²SCAN, whole hole": "532.7 (0.99), 535.5 (0.81), 539.4 (0.67)", "r²SCAN, half a hole": "532.9 (1.08), 535.7 (0.94), 539.4 (0.85)", "LAK, whole hole": "532.8 (0.93), 535.4 (0.82), 539.5 (0.66)"}, "edge_eV": {"r²SCAN, whole hole": 530.9, "r²SCAN, half a hole": 530.66, "LAK, whole hole": 530.85}, "mean_energy_eV": {"r²SCAN, whole hole": 537.66, "r²SCAN, half a hole": 537.66, "LAK, whole hole": 537.65}}], "mean_spectrum_of_those_atoms": {"cross-section_in_Mb_at_every_0.5_eV_from_528_eV": {"r²SCAN, whole hole": "0.00 0.00 0.00 0.00 0.01 0.04 0.10 0.22 0.42 0.63 0.81 0.91 0.90 0.85 0.75 0.67 0.68 0.72 0.72 0.73 0.74 0.71 0.67 0.64 0.61 0.56 0.50 0.44 0.39 0.35 0.33 0.32 0.32 0.32 0.31 0.30 0.30 0.31 0.32 0.34 0.36", "r²SCAN, half a hole": "0.00 0.00 0.00 0.01 0.03 0.07 0.14 0.26 0.43 0.62 0.80 0.89 0.92 0.91 0.82 0.76 0.80 0.84 0.85 0.89 0.90 0.86 0.83 0.84 0.82 0.75 0.66 0.57 0.49 0.44 0.41 0.39 0.39 0.38 0.37 0.36 0.35 0.35 0.36 0.38 0.39", "LAK, whole hole": "0.00 0.00 0.00 0.00 0.02 0.05 0.11 0.23 0.43 0.63 0.79 0.89 0.89 0.83 0.73 0.67 0.68 0.69 0.69 0.69 0.69 0.66 0.63 0.61 0.59 0.55 0.49 0.44 0.38 0.34 0.32 0.31 0.31 0.31 0.30 0.30 0.30 0.31 0.32 0.34 0.35"}, "peaks_in_eV_(and_Mb)": {"r²SCAN, whole hole": "533.7 (0.91), 537.9 (0.74)", "r²SCAN, half a hole": "534.1 (0.92), 537.8 (0.90)", "LAK, whole hole": "533.7 (0.90), 536.5 (0.69)"}, "edge_eV": {"r²SCAN, whole hole": 531.59, "r²SCAN, half a hole": 531.45, "LAK, whole hole": 531.55}, "mean_energy_eV": {"r²SCAN, whole hole": 538.28, "r²SCAN, half a hole": 538.47, "LAK, whole hole": 538.26}}, "run_times": ["r²SCAN ground state, with core levels and field gradients, in VASP (174 atoms): 529 s on 16 vCPUs (Intel Xeon).", "r²SCAN single point with a core hole, and its absorption at that density, in VASP, 8 runs (174 atoms): 2,059 to 3,036 s each on 16 vCPUs (AMD EPYC, Intel Xeon).", "r²SCAN single point with half a core hole, and its absorption at that density, in VASP, 8 runs (174 atoms): 1,577 to 2,687 s each on 16 vCPUs (AMD EPYC, Intel Xeon).", "LAK single point with a core hole, and its absorption at that density, in VASP, 8 runs (174 atoms): 1,592 to 3,433 s each on 16 vCPUs (AMD EPYC, Intel Xeon).", "LAK ground state, with core levels and field gradients, in VASP (174 atoms): 1,015 s on 16 vCPUs (AMD EPYC)."]}